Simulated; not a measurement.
{"formula": "C16H12Br2N4O", "space_group": "Fdd2", "property": "electric field gradients and quadrupole couplings", "method": {"name": "r²SCAN+rVV10", "program": "dft", "known_error": "In our tests on 74 crystals, 83 quadrupole couplings of various elements lay typically 10% from the measured ones, and within 25% four times in five, though small ones can be far off."}, "notes": ["The gradients are for atoms at rest. Vzz is the tensor's principal value of largest size. A coupling is the size of eQVzz/h, for the isotope's tabulated quadrupole moment Q (Stone, IAEA, INDC(NDS)-0833, 2021). A site's number counts its element's sites in the structure's order.", "Our tests had no ²H, and no ¹⁴N in a molecule. Where water or a CH₃, NH₃ or NH₄ group turns, a measured coupling is an average, and can be far smaller.", "The remaining notes are on the crystal's structure and ground state.", "In a crystal of molecules, the gap in r²SCAN+rVV10 was typically 35 to 45% narrower than by G₀W₀ in our tests."], "caution": "Some of these results are doubtful; see the notes after them.", "structure": {"cell": {"a": 13.368, "b": 29.874, "c": 7.383}, "sites": [["C", "16b", 0.0033, 0.0879, 0], ["C", "16b", 0.0153, 0.1347, 0.9877], ["C", "16b", 0.0376, 0.2907, 0.5644], ["C", "16b", 0.0546, 0.3374, 0.5772], ["C", "16b", 0.0747, 0.4302, 0.597], ["C", "16b", 0.0926, 0.157, 0.8935], ["C", "16b", 0.1054, 0.1519, 0.4323], ["C", "16b", 0.1146, 0.106, 0.4235], ["H", "16b", 0.0445, 0.4829, 0.0232], ["H", "16b", 0.0438, 0.1672, 0.505], ["H", "16b", 0.0617, 0.0836, 0.4876], ["H", "16b", 0.0827, 0.4661, 0.6079], ["H", "16b", 0.089, 0.2679, 0.6309], ["H", "16b", 0.1016, 0.3878, 0.0699], ["O", "8a", 0, 0, 0.4435], ["N", "16b", 0.0367, 0.2274, 0.9748], ["N", "16b", 0.1026, 0.2006, 0.8867], ["Br", "16b", 0.0949, 0.0492, 0.8819]], "relaxed_in": "r²SCAN+rVV10", "starting_structure": "a measured one from the Crystallography Open Database"}, "values": {"sites": {"C1": {"Vzz_1e21_V_per_m2": -3.1, "asymmetry": 0.34}, "C2": {"Vzz_1e21_V_per_m2": 2.6, "asymmetry": 0.21}, "C3": {"Vzz_1e21_V_per_m2": 3.69, "asymmetry": 0.44}, "C4": {"Vzz_1e21_V_per_m2": 3.1, "asymmetry": 0.12}, "C5": {"Vzz_1e21_V_per_m2": 3.14, "asymmetry": 0.19}, "C6": {"Vzz_1e21_V_per_m2": 3.12, "asymmetry": 0.34}, "C7": {"Vzz_1e21_V_per_m2": 3.35, "asymmetry": 0.17}, "C8": {"Vzz_1e21_V_per_m2": 3.08, "asymmetry": 0.22}, "H1": {"Vzz_1e21_V_per_m2": 3.44, "asymmetry": 0.11, "isotope": "2H", "quadrupole_coupling_size_MHz": 0.238, "highest_NQR_line_MHz": 0.185}, "H2": {"Vzz_1e21_V_per_m2": 2.81, "asymmetry": 0.06, "isotope": "2H", "quadrupole_coupling_size_MHz": 0.194, "highest_NQR_line_MHz": 0.149}, "H3": {"Vzz_1e21_V_per_m2": 2.82, "asymmetry": 0.07, "isotope": "2H", "quadrupole_coupling_size_MHz": 0.195, "highest_NQR_line_MHz": 0.149}, "H4": {"Vzz_1e21_V_per_m2": 2.82, "asymmetry": 0.07, "isotope": "2H", "quadrupole_coupling_size_MHz": 0.195, "highest_NQR_line_MHz": 0.15}, "H5": {"Vzz_1e21_V_per_m2": 2.7, "asymmetry": 0.07, "isotope": "2H", "quadrupole_coupling_size_MHz": 0.187, "highest_NQR_line_MHz": 0.143}, "H6": {"Vzz_1e21_V_per_m2": 2.79, "asymmetry": 0.07, "isotope": "2H", "quadrupole_coupling_size_MHz": 0.193, "highest_NQR_line_MHz": 0.148}, "O": {"Vzz_1e21_V_per_m2": -13.2, "asymmetry": 0.86, "isotope": "17O", "quadrupole_coupling_size_MHz": 8.14, "highest_NQR_line_MHz": 2.2}, "N1": {"Vzz_1e21_V_per_m2": -10.7, "asymmetry": 0.1, "isotope": "14N", "quadrupole_coupling_size_MHz": 5.27, "highest_NQR_line_MHz": 4.08}, "N2": {"Vzz_1e21_V_per_m2": -10.2, "asymmetry": 0.1, "isotope": "14N", "quadrupole_coupling_size_MHz": 5.04, "highest_NQR_line_MHz": 3.91}, "Br": {"Vzz_1e21_V_per_m2": 76.7, "asymmetry": 0.1, "Vzz_axis": "towards a neighbouring C", "isotope": "79Br", "quadrupole_coupling_size_MHz": 573, "highest_NQR_line_MHz": 287}}}, "ground_state": {"method": "r²SCAN+rVV10", "program": "dft", "energy_above_hull_meV_per_atom": 347, "magnetic_order": "none"}, "notes_on_the_results": {"notes": ["Among the atoms of Br, Vzz lies along 4 different directions.", "By Löwdin's projections, Br's p orbital along the axis of Vzz holds 1.17 electrons, and the two across it 1.93 each on average. These counts move charge from anions to cations, so they compare only between sites with like neighbours, and to about 0.03 electron. In our tests such counts followed large changes of a gradient, but not always those of about 10%.", "Where the asymmetry is near 1, Vzz's sign and axis say little."]}, "run_times": {"this_property": ["r²SCAN+rVV10 single point with electric field gradients (70 atoms, 75 k-points): 97 s on 16 vCPUs (Intel Xeon).", "r²SCAN+rVV10 single point (70 atoms, 75 k-points): 58 s on 16 vCPUs (Intel Xeon).", "Together these used 41 vCPU-minutes."]}}